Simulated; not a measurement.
{"molecule": "TaO(NH2)2", "what": "The cross section and rate for the ionisation of diamidooxotantalum by electrons, with its polarisability, in the gas", "formula": "H4N2OTa", "ligands": {"NH2": "amido"}, "about": "Each species is calculated as one molecule in vacuum, in its lowest form found. Molecules are chosen to fill series, and some have never been made.", "series": ["The ions of MO(NH2)2, in the gas", "The ions of Ta(O)X2, in the gas", "The ions of TaO(NH2)ₙ, in the gas"], "method": {"structure": "The lowest form found of the neutral, a doublet, from starts that the learned potential OrbMol-v2 proposed. It was relaxed in ωB97X-D3(BJ), in PySCF.", "cross_section": "The binary-encounter-Bethe (BEB) model of Kim and Rudd (Phys. Rev. A 50, 3954), a formula with no fitted constant, on the binding and kinetic energies of Hartree–Fock orbitals from PySCF 2.15.1. Those are in def2-TZVP. The level with the largest share (100%) of the orbital that ωB97X-D3(BJ)'s ion lacks is moved to ωB97M-V's vertical ionisation energy, as is any that lies above that, and the others keep Hartree–Fock's energies, which are often too deep. The rates depend strongly on those levels, so they're rougher than the peak. It's the total over all the ions that a collision gives, but leaves out excitation followed by autoionisation. Orbitals of like energies are listed together. Atoms beyond Ne have that basis uncontracted, and SBKJC core potentials, after Huo and Kim (Chem. Phys. Lett. 319, 576). Ionisation from those cores is left out.", "on_G₀W₀'s_levels": "The same sum, on ωB97X-D3(BJ)'s orbitals in that basis, with their binding energies from PySCF's G₀W₀ (density-fitted, by analytic continuation), and with no level moved. Each estimates a band of the photoelectron spectrum, without spin–orbit coupling, though beyond about 20 eV a real band often breaks up into satellites. Levels that DFT puts deeper than 40 eV only keep DFT's energies, and are marked so. A level's make-up is Löwdin's, in the free atoms' orbitals. Each spin has levels of its own, which only roughly stand for the ion's multiplets.", "dipole_and_polarisability": "ωB97M-V without its VV10 term, in PySCF, with all electrons in x2c-TZVPPall and diffuse functions. The polarisability is the electronic part alone, from the dipole in small static fields."}, "checks_against_measurements": ["On 1 measured peak cross section of a transition metal's compound, BEB on Hartree–Fock's levels is off by 0.30 Å² (2.0%), but that is too few to judge. BEB on G₀W₀'s levels is off by 9.7%.", "The rates, and the cross sections away from the peak, aren't checked.", "On 23 measured first photoelectron bands of transition metals' compounds (mostly closed shells), G₀W₀ is off by a mean of 0.25 eV (2.6%) and at most 0.7 eV, which passes the limit of 5% that was set beforehand. Their deeper levels aren't checked.", "On 16 measured polarisabilities (of hydrides, halides, three metallocenes and OsO4), ωB97M-V is off by a mean of 0.31 Å³ (3.6%), which passes the limit of 6% that was set beforehand, as do its trends. It had no case like this one, so this counts as unchecked."], "vertical_ionisation_energy_eV": {"ωB97M-V": 7.58, "PBE0-D3(BJ)": 7.6, "r²SCAN-D4": 7.62, "B2GP-PLYP-D3(BJ)": 7.48, "CCSD(T)": 7.55}, "Hartree–Fock_orbitals_[binding_eV,kinetic_eV,electrons]": [[8.7, 29.6, 1, "moved to the ionisation energy"], [10.9, 37.8, 1], [11.5, 38.1, 2], [12.0, 38.4, 1], [12.0, 53.0, 1], [12.2, 47.3, 1], [12.4, 54.8, 1], [12.9, 53.3, 1], [13.2, 63.7, 2], [15.1, 44.9, 2], [16.1, 41.1, 2], [18.0, 35.1, 4], [30.4, 51.9, 4], [31.9, 78.3, 2], [48.9, 46.9, 2], [50.4, 45.9, 4], [88.5, 35.9, 2], [423.1, 601.9, 4], [558.1, 794.6, 2]], "BEB_cross_section_Å²": {"8 eV": 0.0545, "10 eV": 0.33, "12 eV": 0.667, "15 eV": 1.87, "20 eV": 4.12, "30 eV": 7.33, "50 eV": 10.0, "70 eV": 10.8, "100 eV": 10.7, "200 eV": 8.76, "500 eV": 5.28, "1000 eV": 3.24}, "its_peak": {"eV": 80, "Å²": 10.9}, "BEB_rate_coefficient_for_Maxwellian_electrons_m³_per_s": {"kT = 2 eV": {"value": 4.5e-16, "with_the_methods'_highest_and_lowest_ionisation_energies": [4.4e-16, 4.7e-16]}, "kT = 3 eV": {"value": 2.8e-15, "with_the_methods'_highest_and_lowest_ionisation_energies": [2.8e-15, 2.9e-15]}, "kT = 5 eV": {"value": 1.6e-14, "with_the_methods'_highest_and_lowest_ionisation_energies": [1.6e-14, 1.6e-14]}, "kT = 10 eV": {"value": 7.6e-14, "with_the_methods'_highest_and_lowest_ionisation_energies": [7.6e-14, 7.7e-14]}}, "on_G₀W₀'s_levels": {"G₀W₀_levels_[binding_eV,kinetic_eV,electrons,make-up]": [[7.5, 28.5, 1, "63% Ta 5d, 33% Ta 6s"], [10.2, 40.3, 2, "89% N 2p"], [10.8, 38.3, 2, "78% N 2p, 21% Ta 5d"], [11.0, 55.3, 2, "73% O 2p"], [11.5, 52.0, 2, "68% O 2p, 26% Ta 5d"], [11.5, 64.5, 2, "76% O 2p"], [13.7, 46.2, 2, "60% N 2p"], [14.6, 41.8, 2, "70% N 2p"], [16.8, 35.8, 4, "64% N 2p, 30% H 1s"], [26.3, 51.7, 2, "62% N 2s, 30% H 1s"], [26.4, 57.8, 2, "50% N 2s, 23% H 1s"], [26.8, 75.7, 2, "65% O 2s"], [44.7, 46.5, 3, "98% Ta 5p", "DFT's"], [45.3, 45.8, 3, "94% Ta 5p", "DFT's"], [79.2, 36.4, 2, "97% Ta 5s", "DFT's"], [391.9, 601.4, 4, "100% N 1s", "DFT's"], [521.9, 793.9, 2, "100% O 1s", "DFT's"]], "BEB_cross_section_Å²": {"8 eV": 0.0707, "10 eV": 0.36, "12 eV": 1.07, "15 eV": 2.7, "20 eV": 5.38, "30 eV": 8.93, "50 eV": 11.8, "70 eV": 12.5, "100 eV": 12.3, "200 eV": 9.94, "500 eV": 5.94, "1000 eV": 3.63}, "its_peak": {"eV": 76, "Å²": 12.6}, "BEB_rate_coefficient_for_Maxwellian_electrons_m³_per_s": {"kT = 2 eV": 6.1e-16, "kT = 3 eV": 3.8e-15, "kT = 5 eV": 2.1e-14, "kT = 10 eV": 9.5e-14}, "agreement": "Its first level, at 7.49 eV, is 1% below ωB97M-V's vertical ionisation energy. Its peak is 16% above that on Hartree–Fock's levels, and its rate at kT = 3 eV is 36% above theirs."}, "in_ωB97M-V": {"dipole_moment_D": 4.32, "mean_polarisability_Å³": 9.83}, "atoms_in_ωB97X-D3(BJ)_Å": "Ta 0.000 0.000 0.000; O -1.446 0.922 0.126; N 0.565 -0.918 1.678; H 0.055 -0.856 2.550; H 1.376 -1.506 1.815; N 0.839 -0.009 -1.810; H 0.457 0.483 -2.606; H 1.684 -0.486 -2.094", "run_times": ["ωB97X-D3(BJ) relaxations of a neutral species, with its vibrations, and its single points in four functionals and with spin–orbit coupling, and its ions at that structure, its Hartree–Fock orbitals and its dipole in small fields, in PySCF (8 atoms): 683 s on 4 vCPUs (AMD EPYC).", "ωB97X-D3(BJ) single points of a neutral and its cation, with the neutral's Hartree–Fock orbitals and G0W0 levels, in PySCF (8 atoms): 45 s on 4 vCPUs (Intel Xeon)."]}